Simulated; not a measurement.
{"formula": "C11H14ClN3O3S", "space_group": "P-1", "property": "electric field gradients and quadrupole couplings", "method": {"name": "r²SCAN+rVV10", "program": "dft", "known_error": "In our tests on 74 crystals, 83 quadrupole couplings of various elements lay typically 10% from the measured ones, and within 25% four times in five, though small ones can be far off."}, "notes": ["The gradients are for atoms at rest. Vzz is the tensor's principal value of largest size. A coupling is the size of eQVzz/h, for the isotope's tabulated quadrupole moment Q (Stone, IAEA, INDC(NDS)-0833, 2021). A site's number counts its element's sites in the structure's order.", "Our tests had no ²H, and no ¹⁴N in a molecule. Where water or a CH₃, NH₃ or NH₄ group turns, a measured coupling is an average, and can be far smaller."], "caution": "Some of these results are doubtful; see the notes after them.", "values": {"sites": {"C1": {"Vzz_1e21_V_per_m2": -3.53, "asymmetry": 0.97}, "C2": {"Vzz_1e21_V_per_m2": -3.5, "asymmetry": 0.91}, "C3": {"Vzz_1e21_V_per_m2": 2.31, "asymmetry": 0.35}, "C4": {"Vzz_1e21_V_per_m2": 2.74, "asymmetry": 0.52}, "C5": {"Vzz_1e21_V_per_m2": 3.12, "asymmetry": 0.16}, "C6": {"Vzz_1e21_V_per_m2": 4.34, "asymmetry": 0.13}, "C7": {"Vzz_1e21_V_per_m2": 2.62, "asymmetry": 0.3}, "C8": {"Vzz_1e21_V_per_m2": -2.09, "asymmetry": 0.48}, "C9": {"Vzz_1e21_V_per_m2": 2.58, "asymmetry": 0.14}, "C10": {"Vzz_1e21_V_per_m2": -2.55, "asymmetry": 0.09}, "C11": {"Vzz_1e21_V_per_m2": 2.19, "asymmetry": 0.17}, "H1": {"Vzz_1e21_V_per_m2": 2.69, "asymmetry": 0.06, "isotope": "2H", "quadrupole_coupling_size_MHz": 0.186, "highest_NQR_line_MHz": 0.142}, "H2": {"Vzz_1e21_V_per_m2": 1.49, "asymmetry": 0.26, "isotope": "2H", "quadrupole_coupling_size_MHz": 0.103, "highest_NQR_line_MHz": 0.084}, "H3": {"Vzz_1e21_V_per_m2": 2.86, "asymmetry": 0.09, "isotope": "2H", "quadrupole_coupling_size_MHz": 0.198, "highest_NQR_line_MHz": 0.153}, "H4": {"Vzz_1e21_V_per_m2": 3.58, "asymmetry": 0.13, "isotope": "2H", "quadrupole_coupling_size_MHz": 0.248, "highest_NQR_line_MHz": 0.194}, "H5": {"Vzz_1e21_V_per_m2": 3.08, "asymmetry": 0.23, "isotope": "2H", "quadrupole_coupling_size_MHz": 0.213, "highest_NQR_line_MHz": 0.172}, "H6": {"Vzz_1e21_V_per_m2": 2.88, "asymmetry": 0.06, "isotope": "2H", "quadrupole_coupling_size_MHz": 0.199, "highest_NQR_line_MHz": 0.152}, "H7": {"Vzz_1e21_V_per_m2": 2.61, "asymmetry": 0.06, "isotope": "2H", "quadrupole_coupling_size_MHz": 0.18, "highest_NQR_line_MHz": 0.138}, "H8": {"Vzz_1e21_V_per_m2": 3.09, "asymmetry": 0.12, "isotope": "2H", "quadrupole_coupling_size_MHz": 0.213, "highest_NQR_line_MHz": 0.167}, "H9": {"Vzz_1e21_V_per_m2": 2.61, "asymmetry": 0.08, "isotope": "2H", "quadrupole_coupling_size_MHz": 0.18, "highest_NQR_line_MHz": 0.139}, "H10": {"Vzz_1e21_V_per_m2": 2.92, "asymmetry": 0.06, "isotope": "2H", "quadrupole_coupling_size_MHz": 0.202, "highest_NQR_line_MHz": 0.154}, "H11": {"Vzz_1e21_V_per_m2": 2.84, "asymmetry": 0.07, "isotope": "2H", "quadrupole_coupling_size_MHz": 0.196, "highest_NQR_line_MHz": 0.151}, "H12": {"Vzz_1e21_V_per_m2": 2.92, "asymmetry": 0.05, "isotope": "2H", "quadrupole_coupling_size_MHz": 0.202, "highest_NQR_line_MHz": 0.154}, "H13": {"Vzz_1e21_V_per_m2": 3.62, "asymmetry": 0.12, "isotope": "2H", "quadrupole_coupling_size_MHz": 0.25, "highest_NQR_line_MHz": 0.195}, "H14": {"Vzz_1e21_V_per_m2": 3.59, "asymmetry": 0.12, "isotope": "2H", "quadrupole_coupling_size_MHz": 0.248, "highest_NQR_line_MHz": 0.194}, "O1": {"Vzz_1e21_V_per_m2": -14.3, "asymmetry": 0.36, "isotope": "17O", "quadrupole_coupling_size_MHz": 8.82, "highest_NQR_line_MHz": 2.58}, "O2": {"Vzz_1e21_V_per_m2": -12.6, "asymmetry": 0.81, "isotope": "17O", "quadrupole_coupling_size_MHz": 7.77, "highest_NQR_line_MHz": 2.12}, "O3": {"Vzz_1e21_V_per_m2": -13.4, "asymmetry": 0.85, "isotope": "17O", "quadrupole_coupling_size_MHz": 8.3, "highest_NQR_line_MHz": 2.25}, "N1": {"Vzz_1e21_V_per_m2": -2.49, "asymmetry": 0.77, "isotope": "14N", "quadrupole_coupling_size_MHz": 1.23, "highest_NQR_line_MHz": 1.16}, "N2": {"Vzz_1e21_V_per_m2": -8.12, "asymmetry": 0.62, "isotope": "14N", "quadrupole_coupling_size_MHz": 4.01, "highest_NQR_line_MHz": 3.63}, "N3": {"Vzz_1e21_V_per_m2": -9.97, "asymmetry": 0.56, "isotope": "14N", "quadrupole_coupling_size_MHz": 4.93, "highest_NQR_line_MHz": 4.39}, "S": {"Vzz_1e21_V_per_m2": 16.1, "asymmetry": 0.49, "isotope": "33S", "quadrupole_coupling_size_MHz": 27.0, "highest_NQR_line_MHz": 14.1}, "Cl": {"Vzz_1e21_V_per_m2": 2.99, "asymmetry": 0.76, "Vzz_axis": "at 25° to the line to its nearest atom, an H", "isotope": "35Cl", "quadrupole_coupling_size_MHz": 5.9, "highest_NQR_line_MHz": 3.22}}}, "structure": {"cell": {"a": 7.601, "b": 8.588, "c": 10.931, "alpha": 67.55, "beta": 77.97, "gamma": 74.47}, "sites": [["C", "2i", 0.0467, 0.1178, 0.2879], ["C", "2i", 0.0758, 0.1598, 0.0605], ["C", "2i", 0.1233, 0.2588, 0.2614], ["C", "2i", 0.1427, 0.2968, 0.3791], ["C", "2i", 0.1563, 0.2985, 0.0285], ["C", "2i", 0.1804, 0.3495, 0.1289], ["C", "2i", 0.2609, 0.6271, 0.4316], ["C", "2i", 0.3125, 0.6686, 0.5319], ["C", "2i", 0.3563, 0.8212, 0.5167], ["C", "2i", 0.3902, 0.6713, 0.7396], ["C", "2i", 0.3978, 0.8237, 0.6358], ["H", "2i", -0.0002, 0.0399, 0.3875], ["H", "2i", 0.0428, 0.0319, 0.7868], ["H", "2i", 0.0497, 0.1173, 0.9863], ["H", "2i", 0.1528, 0.2313, 0.6483], ["H", "2i", 0.1953, 0.5407, 0.2616], ["H", "2i", 0.1991, 0.3653, 0.925], ["H", "2i", 0.2441, 0.4591, 0.1026], ["H", "2i", 0.27, 0.1462, 0.7682], ["H", "2i", 0.2624, 0.7227, 0.3308], ["H", "2i", 0.3563, 0.9261, 0.4222], ["H", "2i", 0.4141, 0.6385, 0.8415], ["H", "2i", 0.4295, 0.9331, 0.6462], ["H", "2i", 0.4551, 0.9491, 0.8985], ["H", "2i", 0.4655, 0.8857, 0.1426], ["O", "2i", 0.1265, 0.1893, 0.4921], ["O", "2i", 0.1423, 0.1856, 0.7457], ["O", "2i", 0.4845, 0.0485, 0.8218], ["N", "2i", 0.0243, 0.0735, 0.1885], ["N", "2i", 0.1797, 0.4517, 0.3554], ["N", "2i", 0.2179, 0.481, 0.4597], ["S", "2i", 0.3306, 0.5254, 0.6928], ["Cl", "2i", 0.3389, 0.7458, 0.064]], "relaxed_in": "r²SCAN+rVV10", "starting_structure": "a measured one from the Crystallography Open Database"}, "ground_state": {"method": "r²SCAN+rVV10", "program": "dft", "energy_above_hull_meV_per_atom": 223, "magnetic_order": "none"}, "notes_on_the_results": {"notes": ["By Löwdin's projections, Cl's p orbital along the axis of Vzz holds 1.85 electrons, and the two across it 1.93 each on average. These counts move charge from anions to cations, so they compare only between sites with like neighbours, and to about 0.03 electron. In our tests an imbalance of under 0.2 electron followed the gradient poorly.", "Where the asymmetry is near 1, Vzz's sign and axis say little.", "The remaining notes are on the crystal's structure and ground state.", "Its volume ends 7% smaller than in the measured structure from which it began. The calculation leaves out thermal and zero-point expansion.", "In our tests on crystals of molecules, so narrow a gap in r²SCAN+rVV10 was typically 25 to 40% narrower than HSE06's, which may itself be too narrow."]}, "run_times": {"this_property": ["r²SCAN+rVV10 single point with electric field gradients (66 atoms, 75 k-points): 37 s on 16 vCPUs (Intel Xeon).", "r²SCAN+rVV10 single point (66 atoms, 75 k-points): 57 s on 16 vCPUs (AMD EPYC).", "Together these used 25 vCPU-minutes."]}}